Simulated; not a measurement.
{"formula": "Cu3SbS4", "space_group": "Pmn2_1", "property": "point defect", "of": {"defect": "F on S's site", "site": ["S", "2a", 0, 0.8324, 0.1145]}, "method": {"name": "HSE06 supercell at one k-point, with the atoms held where r²SCAN left them after a search in PBEsol, and corrected for its size", "program": "VASP 6.6.1, with our DFT code for the band gap and the permittivities, and pydefect 0.10.1 for the correction", "known_error": "Twenty donors' levels were 0.13 eV from measured ones on average, but the eight deeper than 0.1 eV were 0.3 off and the worst 1.2; those tests had no host whose gap r²SCAN closes."}, "notes": ["The values leave out spin–orbit coupling.", "The remaining notes are on the crystal's structure and ground state.", "A real form can lie above another if it is made at high pressure or temperature. DFT can also misrank two forms, as r²SCAN puts rutile above anatase, and hcp Co above bcc.", "r²SCAN puts Cu's and Ag's filled d levels too high, so such a compound's gap is typically 0.6 to 1.1 eV too narrow, and can close."], "caution": "Some of these results are doubtful; see the notes after them.", "structure": {"cell": {"a": 7.551, "b": 6.544, "c": 6.266}, "sites": [["Cu", "2a", 0, 0.1664, 0], ["Cu", "4b", 0.2514, 0.3316, 0.499], ["Sb", "2a", 0, 0.8333, 0.5026], ["S", "2a", 0, 0.1802, 0.6356], ["S", "2a", 0, 0.8324, 0.1145], ["S", "4b", 0.2388, 0.3428, 0.1352]], "relaxed_in": "r²SCAN", "starting_structure": "a calculated one from the Materials Project"}, "values": {"stable_charges": null, "transition_levels": null}, "ground_state": {"method": "r²SCAN", "program": "our DFT code", "energy_above_hull_meV_per_atom": 21, "magnetic_order": "none"}, "notes_on_the_results": {"notes": ["Charges from +1 to −1 were calculated, in a supercell of 64 atoms whose images lie 11.8 Å apart. There, at one mean-value k-point, away from Γ, VASP relaxed twelve defect structures with PBEsol, and then, with r²SCAN, the best at each charge that the defect held. A relaxation stops, often at its first step in the second functional, once it is predicted to gain under 4 meV more in the first or 8 meV in the second, and that gain is counted. One that runs out of steps may have up to 50 meV left. The size correction (after Kumagai and Oba) uses a static permittivity of 19 to 26 by axis, from our DFT code's perturbation theory with r²SCAN. That functional gives this crystal next to no gap, so the permittivity is a rough one, from a coarse k-mesh that avoids the points of high symmetry. Of three sites it is on the one that is lowest at a charge of +1, by 0.09 and 0.14 eV in PBEsol. Its other charges were started only there, and on another site its levels may differ.", "VASP then ran HSE06 on two of the defect's structures and on the perfect cell, with the atoms held. Those are the states that were stable in r²SCAN or might become so, and the hybrid hasn't tested any other charge. The valence-band top is the perfect cell's highest level, moved by r²SCAN's step from its k-point to the true top, and the gap of 0.5 eV is HSE06's by our DFT code.", "Its levels in HSE06 aren't settled, since the defect held none of its charges.", "Counting from the valence-band top, the study from r²SCAN's energies, in the same gap, has (0/−1) not settled.", "These further numbers aren't settled. A state at a charge of −1 isn't counted, since some of the charge is in a band. If it is counted, then by HSE06's own states, at 0 and −1, the charge is −1 throughout the gap. The energy of so spread a hole depends on the cell. At its one k-point, the perfect crystal's highest filled level lies 0.16 eV below the valence-band top, and the hole gains up to 0.11 eV by exchange with itself.", "In r²SCAN the crystal's bands meet or nearly do, so its step to the valence-band top is rough.", "The remaining notes are on the crystal's structure and ground state.", "Another structure of this formula, a measured one (COD 9011133) in space group I-42m, lies 7 meV per atom below the crystal."]}, "run_times": {"this_property": ["Our DFT code, r²SCAN single point (16 atoms, 36 k-points): 13 s on 4 vCPUs (AMD EPYC).", "Our DFT code, HSE06 single point with band energies, 2 runs (16 atoms, 54 k-points, bands at 4 k-points): 3.1 to 3.6 min each on 16 vCPUs (AMD EPYC).", "Our DFT code, HSE06 single point (16 atoms, 54 k-points): 1.7 min on 16 vCPUs (AMD EPYC).", "Our DFT code, r²SCAN single point with band energies (16 atoms, 64 k-points, bands at 4 k-points): 17 s on 4 vCPUs (AMD EPYC).", "Our DFT code, r²SCAN DFPT permittivity and Born charges with their ground state (16 atoms, 36 k-points): 4.6 min on 16 vCPUs (AMD EPYC).", "Our DFT code, r²SCAN DFPT Γ-point phonons with their ground state (16 atoms, 36 k-points): 47 min on 16 vCPUs (AMD EPYC).", "pydefect, finite-size charge corrections, 11 runs: 2 to 3 s each on 4 vCPUs (AMD EPYC), summing to 29 s.", "Its runs, timed or not, include those on the perfect crystal, and the semilocal search for the defect's structures."]}}